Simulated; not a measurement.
{"what": "The passage of one Mg atom through monolayer 1H-TaS₂ with O in place of one S of the upper face.", "series": ["Metals through monolayer 1H-TaS₂ with O in place of one S of the upper face (the metal changes)", "Mg through openings in monolayer 1H-TaS₂ (the opening changes)", "Mg through sheets with O in place of one chalcogen of the upper face (the sheet changes)"], "method": "Plane-wave PAW DFT in our DFT code, with a smooth cutoff about 540 eV, Gaussian smearing of 0.1 eV, a dipole correction and a search for lower electronic states at each minimum and top. Structures, and every value that names no other method, are from rev-vdW-DF2 on a shifted 2×2 k-mesh, at its own lattice constant. The values of r²SCAN+rVV10, RPBE are single points at those structures, and not their own minima or saddles. RPBE has no dispersion. In our tests r²SCAN+rVV10 made cells of this sheet magnetic with no guest, which is probably false and makes that method's values noisy. Each value under energies includes the change that rev-vdW-DF2 gave on a shifted 4×4 k-mesh. The periodic cell is neutral, with one guest, and the sheet free-standing, with no substrate, metal film or field. Energies are static, with no zero-point or thermal terms, and with collinear spin and no spin–orbit coupling.", "search": "The learned potential PET-MAD-S 1.6 proposed the structures: it dropped the atom on up to ten spots of each face (or of one, where they're alike) and put it at 16 random places in the sheet, all within 2.5 Å of the defect's middle, and relaxed 12 ways through, of which 3 had their minima relaxed in DFT. The minima and tops given here were then relaxed in rev-vdW-DF2, with every atom free and the cell fixed, the tops by a climbing elastic band. The atom was also dropped into the widest channel in rev-vdW-DF2 itself. The path is the lowest over all those hops, which may be joined through copies by symmetry. Hops that looked far lower than the highest weren't climbed. No path was tried on which the atom stays behind in place of one of the sheet's, so a lower route may exist. The landings and the path were chosen on the coarser k-mesh. In choosing the deepest minimum, one more within 0.15 eV of the lowest was also compared on the finer one.", "lab_check": "The barriers are unchecked, as we found no measured one for a metal's passage through a known opening. Against related measurements, mostly on supported sheets or bulk crystals, r²SCAN+rVV10 missed two of our marks. Taking a top under the free atom's energy plus 0.3 eV as passable, it gave 4 of 5 reported outcomes (3 of them inferred with DFT's help), but not the only one that was blocked, Au at bilayer silica. For K on graphene it gave a binding 46% (0.46 eV) stronger, and a height just over 7% lower, than those on graphite, against marks of 25% and 7%. It met our marks on 6 bond lengths in graphene's holes (1.2% off on average; 4 are EXAFS fits of N-doped carbon powders) and on adatoms' sites and magnetism (5 of 6 right, but not Co's site).", "known_errors": "The search can miss a lower path or minimum. A second one, with other random starts and twice the effort, moved 5 of 58 random cases' barriers by over 0.1 eV: one down by 0.4 eV (53%), and four up by 8 to 14%. Another learned potential led DFT to a barrier over 0.1 eV lower in 2 of 27 (by 4 to 5%), and to such a deeper minimum in 1 of 28 (by 7% of its binding). Cells about twice as large moved 10 barriers by 0.05 eV on average (1.5% of their mean, but 45% of the smallest), and their binding energies by up to 7%, though the cases that depend most on the k-mesh weren't among them. In 4 cases VASP, on the same structures, differed by up to 0.02 eV in the barrier (at most 8%) and up to 0.13 eV in the binding energy (29% of that one).", "definitions": "A minimum counts if the guest has pulled none of the sheet's atoms from its place and lies within 3.3 Å of the defect's axis, or else only where no other was found. A landing is the lowest such one that an atom dropped from that side relaxed into, which can lie within the sheet, or at which the proposed paths stopped at over 2.1 Å from the middle on that side, if the way from there has the same top. A barrier is the path's top over that landing, so it leaves out the energy to get away again afterwards. The binding energy is the free atom's and the empty sheet's, less that of the deepest minimum that counts, which needn't lie on the path. A height is over the sheet's middle plane, as that lies about the atom. The solid metal is hcp Mg.", "empty_sheet": {"cell": "Ta16O1S31", "unstrained_lattice_constant_A": 3.325, "faces_are_alike": false, "widest_straight_channel_radius_to_the_nuclei_A": 1.86, "cell_moment_muB": {"rev-vdW-DF2": 0.0, "r²SCAN+rVV10": 0.16, "RPBE": 0.0}, "work_function_of_the_upper_face_eV": 6.12, "about": "This is the lowest form that was found from starts near the plain cut. One whose atoms have hopped to other sites could be lower.", "largest_move_as_the_opening_relaxed_A": 0.2}, "free_atom_moment_muB": {"rev-vdW-DF2": 0.0, "r²SCAN+rVV10": 0.0, "RPBE": 0.0}, "energies": {"barrier_from_above_eV": {"rev-vdW-DF2": 3.73, "r²SCAN+rVV10": 3.81, "RPBE": 3.4}, "barrier_from_below_eV": {"rev-vdW-DF2": 3.45, "r²SCAN+rVV10": 3.51, "RPBE": 3.17}, "binding_energy_eV": {"rev-vdW-DF2": 2.85, "r²SCAN+rVV10": 3.19, "RPBE": 2.4}, "top_over_the_free_atom_eV": {"rev-vdW-DF2": 0.88, "r²SCAN+rVV10": 0.62, "RPBE": 1.0}, "deepest_minimum_over_the_solid_metal_eV": {"rev-vdW-DF2": -1.48}, "top_over_the_solid_metal_eV": {"rev-vdW-DF2": 2.25}, "deepest_minimum_over_an_adatom_on_the_perfect_sheet_eV": {"rev-vdW-DF2": -0.35, "r²SCAN+rVV10": -0.52, "RPBE": -0.35}, "top_over_an_adatom_on_the_perfect_sheet_eV": {"rev-vdW-DF2": 3.38, "r²SCAN+rVV10": 3.29, "RPBE": 3.05}}, "agreement": {"barrier_from_above": "The 3 functionals span 0.41 eV (11% of rev-vdW-DF2's value), and agree on the sign.", "binding_energy": "The 3 functionals span 0.79 eV (28% of rev-vdW-DF2's value), and agree on the sign.", "top_over_the_free_atom": "The 3 functionals span 0.38 eV (43% of rev-vdW-DF2's value), and agree on the sign."}, "rates": {"about": "log₁₀ of the passages a second of an atom at the upper landing, by Arrhenius's law with an assumed, and not calculated, attempt frequency of 10¹³ per second. It leaves out getting away on the far side, and the atom's leaving by easier ways.", "at_100_C": {"rev-vdW-DF2": -37.4, "r²SCAN+rVV10": -38.5, "RPBE": -32.9, "spread_in_decades": 5.5}, "at_400_C": {"rev-vdW-DF2": -14.9, "r²SCAN+rVV10": -15.5, "RPBE": -12.5, "spread_in_decades": 3.1}}, "landing_from_above": {"height_A": 2.54, "nearest_neighbours_A": {"O": [1.93], "S": [2.4, 2.4], "Ta": [3.12, 3.12]}, "guest_hirshfeld_moment_muB": 0.0, "guest_bader_charge_e": 1.64, "largest_move_of_a_sheet_atom_A": 0.11, "cell_moment_muB": {"rev-vdW-DF2": 0.0, "r²SCAN+rVV10": 0.58, "RPBE": 0.0}, "work_function_of_the_upper_face_eV": 5.23}, "landing_from_below": {"height_A": -2.83, "nearest_neighbours_A": {"S": [2.35, 2.35, 2.35]}, "guest_hirshfeld_moment_muB": 0.0, "guest_bader_charge_e": 1.6, "largest_move_of_a_sheet_atom_A": 0.11, "cell_moment_muB": {"rev-vdW-DF2": 0.0, "r²SCAN+rVV10": 0.28, "RPBE": 0.0}, "work_function_of_the_upper_face_eV": 6.04}, "top_of_the_path": {"height_A": 2.02, "nearest_neighbours_A": {"O": [1.88], "S": [2.37, 2.54], "Ta": [3.21]}, "guest_hirshfeld_moment_muB": 0.0, "guest_bader_charge_e": 1.67, "sheet_bonds_opened": ["O–Ta from 2.07 to 4.34 Å", "S–Ta from 2.51 to 5.45 Å", "S–Ta from 2.50 to 4.13 Å", "S–Ta from 2.48 to 3.53 Å", "S–Ta from 2.49 to 4.73 Å"], "sheet_bonds_made": ["S–Ta from 4.25 to 2.45 Å", "S–Ta from 5.38 to 2.66 Å"], "largest_move_of_a_sheet_atom_A": 2.77, "cell_moment_muB": {"rev-vdW-DF2": 0.0, "r²SCAN+rVV10": 0.62, "RPBE": 0.0}, "work_function_of_the_upper_face_eV": 5.24, "energy_of_bending_the_sheet_alone_eV": 5.11}, "path": {"about": "From above to below, in rev-vdW-DF2, without the finer mesh. Energies count from the landing from above, and the images' include the smearing's entropy.", "steps": [{"minimum_eV": 0.0, "height_A": 2.54, "nearest_neighbours_A": {"O": [1.93], "S": [2.4, 2.4], "Ta": [3.12, 3.12]}}, {"hop": "climbed", "top_eV": 3.53, "images_height_A": [2.54, 2.53, 2.31, 2.19, 2.21, 2.26, 2.51, 2.56, 2.54], "images_eV": [0.0, 0.72, 2.32, 3.07, 3.2, 3.4, 3.45, 3.53, 3.25], "images_cell_moment_muB": [0, 0, 0, 0, 0, 0, 0, 0, 0]}, {"minimum_eV": 3.25, "height_A": 2.54, "nearest_neighbours_A": {"O": [1.91], "S": [2.49, 2.57], "Ta": [3.05, 3.25]}}, {"hop": "climbed", "top_eV": 3.79, "images_height_A": [2.54, 2.4, 2.36, 2.12, 2.02, 1.33, 0.41, -0.14, -0.73], "images_eV": [3.25, 3.41, 3.64, 3.67, 3.79, 3.66, 3.6, 3.53, 3.37], "images_cell_moment_muB": [0, 0, 0, 0, 0, 0, 0, 0, 0]}, {"minimum_eV": 3.36, "height_A": -0.73, "nearest_neighbours_A": {"O": [2.17], "S": [2.38, 2.4, 2.43], "Ta": [2.97, 3.17, 3.2, 3.2]}}, {"hop": "climbed", "top_eV": 3.51, "images_height_A": [-0.73, -1.42, -2.01, -2.43, -2.6, -2.69, -2.78, -2.9, -2.97], "images_eV": [3.37, 3.43, 3.43, 3.51, 3.28, 2.22, 1.04, 0.75, 0.33], "images_cell_moment_muB": [0, 0, 0, 0, 0, 0, 0, 0, 0]}, {"minimum_eV": 0.33, "height_A": -2.97, "nearest_neighbours_A": {"S": [2.38, 2.39, 2.39], "Ta": [3.04]}}, {"hop": "not climbed, as it looked far lower than the highest"}, {"minimum_eV": 0.3, "height_A": -2.83, "nearest_neighbours_A": {"S": [2.35, 2.35, 2.35]}}], "crosses_this_far_from_the_axis_A": 1.5, "higher_paths_tops_eV": [4.05, 4.13]}, "structures": {"about": "Cartesian positions in Å, from rev-vdW-DF2, of the guest and of 24 of the sheet's atoms about its way.", "cell": [[13.302, 0.0, 0.0], [-6.651, 11.52, 0.0], [0.0, 0.0, 17.0]], "empty": ["Ta -1.56 0.92 -0.04", "O 0.02 -0.03 0.97", "S 0.00 0.00 -1.77", "S -1.64 2.83 1.54", "S -1.69 2.88 -1.56", "Ta 1.69 -4.79 0.03", "Ta -0.03 -1.82 -0.04", "S 1.62 -2.82 1.55", "S 1.64 -2.88 -1.55", "Ta 1.55 0.95 -0.03", "S 3.25 0.01 1.54", "S 3.32 0.02 -1.54", "Ta 0.03 3.80 -0.02", "S 1.65 2.83 1.56", "S 1.69 2.87 -1.58", "Ta 3.33 -1.94 -0.01", "S 4.98 -2.88 1.57", "Ta 5.00 0.95 0.03", "Ta 3.31 3.86 0.02", "S -3.26 0.00 1.53", "S -3.33 0.02 -1.54", "Ta -3.29 -1.94 -0.02", "S -1.62 -2.84 1.56", "S -1.64 -2.90 -1.58"], "landing_from_above": ["Mg 1.15 -0.66 2.49", "Ta -1.56 0.91 -0.04", "O 0.02 -0.02 1.06", "S -0.01 0.00 -1.75", "S -1.64 2.82 1.55", "S -1.70 2.87 -1.54", "Ta 1.68 -4.82 0.03", "Ta -0.03 -1.86 -0.14", "S 1.62 -2.83 1.57", "S 1.65 -2.91 -1.55", "Ta 1.59 0.96 -0.14", "S 3.26 0.01 1.56", "S 3.35 0.02 -1.54", "Ta 0.02 3.80 -0.03", "S 1.63 2.80 1.54", "S 1.69 2.90 -1.61", "Ta 3.34 -1.94 -0.03", "S 4.98 -2.87 1.57", "Ta 5.03 0.98 0.03", "Ta 3.31 3.85 0.02", "S -3.26 0.01 1.54", "S -3.34 0.03 -1.53", "Ta -3.30 -1.94 -0.02", "S -1.61 -2.81 1.54", "S -1.67 -2.91 -1.61"], "landing_from_below": ["Mg 1.76 -1.01 -2.89", "Ta -1.60 0.93 -0.04", "O -0.01 0.00 0.91", "S -0.07 0.04 -1.85", "S -1.65 2.82 1.55", "S -1.70 2.89 -1.56", "Ta 1.71 -4.86 0.04", "Ta -0.03 -1.82 -0.05", "S 1.61 -2.84 1.49", "S 1.65 -2.96 -1.58", "Ta 1.55 0.93 -0.05", "S 3.26 0.03 1.48", "S 3.38 0.05 -1.57", "Ta 0.00 3.81 -0.01", "S 1.64 2.81 1.55", "S 1.68 2.88 -1.57", "Ta 3.35 -1.94 0.00", "S 4.98 -2.88 1.57", "Ta 5.07 0.96 0.04", "Ta 3.32 3.85 0.04", "S -3.27 0.02 1.55", "S -3.35 0.03 -1.55", "Ta -3.31 -1.91 -0.01", "S -1.61 -2.82 1.55", "S -1.65 -2.90 -1.57"], "top_of_the_path": ["Mg 1.24 -0.22 2.06", "Ta -1.66 0.74 -0.10", "O -0.31 -0.23 0.99", "S -0.22 -0.10 -1.89", "S -1.90 2.61 1.65", "S -1.51 2.85 -1.36", "Ta 1.71 -4.87 -0.12", "Ta -0.13 -1.89 -0.32", "S 1.63 -2.63 1.35", "S 1.65 -2.92 -1.74", "Ta 2.72 2.82 1.65", "S 3.46 0.58 2.06", "S 3.23 0.00 -1.33", "Ta -0.17 3.87 0.53", "S 0.80 3.02 2.85", "S 1.72 2.66 -0.49", "Ta 3.42 -2.05 -0.30", "S 4.90 -2.84 1.50", "Ta 5.10 0.90 -0.09", "Ta 3.78 3.97 -0.70", "S -3.39 -0.11 1.43", "S -3.39 -0.06 -1.65", "Ta -3.37 -2.06 -0.14", "S -1.65 -2.95 1.37", "S -1.72 -3.01 -1.75"]}, "run_times": ["relaxation with rev-vdW-DF2 in our DFT code (3 atoms): 9 s on 8 vCPUs (AMD EPYC).", "starting structures, relaxed by the learned potential PET-MAD-S 1.6 (48 atoms): 43 s on 4 vCPUs (AMD EPYC).", "rev-vdW-DF2 relaxations in our DFT code, with searches for lower electronic states, 17 runs (48 to 49 atoms): 152 to 455 s each on 16 vCPUs (AMD EPYC, Intel Xeon).", "a search for resting places and paths, by the learned potential PET-MAD-S 1.6 (49 atoms): 965 s on 8 vCPUs (AMD EPYC).", "rev-vdW-DF2 climbing elastic band in our DFT code, with a search for lower electronic states at its top, 6 runs (49 atoms): 650 to 1,557 s each on 16 vCPUs (AMD EPYC, Intel Xeon).", "single points in our DFT code, with searches for lower electronic states, by rev-vdW-DF2, r²SCAN+rVV10, RPBE, 6 runs (1 to 49 atoms): 51 to 4,537 s each on 16 vCPUs (AMD EPYC, Intel Xeon, Intel Xeon 6975P-C).", "single points in our DFT code, with searches for lower electronic states, by rev-vdW-DF2 (48 atoms): 169 s on 16 vCPUs (AMD EPYC).", "rev-vdW-DF2 relaxation of the solid metal in our DFT code (2 atoms): 20 s on 8 vCPUs (Intel Xeon)."]}